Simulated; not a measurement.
{"formula": "CaZrS3", "space_group": "Pnma", "property": "effective masses", "method": {"name": "r²SCAN without spin–orbit coupling or phonons, as the bare bands' conductivity masses, averaged over each edge's carriers at 300 K", "program": "The DFT code and BoltzTraP2 26.3.1", "known_error": "In our tests against HSE06 with spin–orbit coupling, r²SCAN's mean masses were 8% off for the electrons of 12 semiconductors and 13% off for the holes of nine, which were mostly too light."}, "notes": ["A carrier's mass is the harmonic mean over directions.", "The distance to the next band is the least at one k-point, among the states within 0.1 eV of the edge.", "The remaining notes are on the crystal's structure and ground state.", "The gap in r²SCAN is typically 20 to 30% too narrow, by our tests."], "structure": {"cell": {"a": 7.056, "b": 9.623, "c": 6.555}, "sites": [["Ca", "4c", 0.0921, 0.25, 0.4673], ["Zr", "4a", 0, 0, 0], ["S", "4c", 0.4648, 0.25, 0.6252], ["S", "8d", 0.1904, 0.5636, 0.6829]], "relaxed_in": "r²SCAN", "starting_structure": "a calculated one from the Materials Project"}, "values": {"electron_mass_mₑ": 0.59, "electron_masses_by_direction_mₑ": {"along a": 0.48, "along b": 0.65, "along c": 0.67}, "electron_density_of_states_mass_mₑ": 0.99, "effective_density_of_conduction_states_at_300_K_per_cm3": 2.5e+19, "conduction_bottom_at": "Γ", "distance_to_the_next_conduction_band_eV": 0.0, "hole_mass_mₑ": 0.52, "hole_masses_by_direction_mₑ": {"along b": 0.26, "along c": 0.86, "along a": 1.4}, "hole_density_of_states_mass_mₑ": 0.6, "effective_density_of_valence_states_at_300_K_per_cm3": 1.2e+19, "valence_top_at": "Γ", "distance_to_the_next_valence_band_eV": 0.05}, "ground_state": {"method": "r²SCAN", "program": "dft", "energy_above_hull_meV_per_atom": 29, "magnetic_order": "none"}, "run_times": {"this_property": ["r²SCAN single point with band energies, 6 runs (20 atoms, 24 k-points): from 7 s (bands at 30 k-points) to 58 s (bands at 320 k-points) on 16 vCPUs (AMD EPYC), summing to 3.2 min.", "BoltzTraP2, band interpolation and Boltzmann transport (20 atoms, 9 bands, 673 irreducible k-points): 10 s on 4 vCPUs (AMD EPYC).", "Together these used 53 vCPU-minutes."]}}